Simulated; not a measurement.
{"formula": "Ba3MgPtO6", "space_group": "R-3c", "property": "surface energy and band edges", "of": {"face": "(1 0 -1 1)", "terminations": ["O, with BaMg at 0.20 Å beneath it as cut", "Ba, with O at 0.10 Å beneath it as cut"]}, "method": {"name": "r²SCAN on a slab, with HSE06 for the band edges that are marked so", "program": "dft", "known_error": "In our tests on ten faces, ionisation energies were on average 0.4 eV off in HSE06 and 0.8 in r²SCAN, and up to 1.1 and 1.7 too low (MgO), and seven faces' affinities 0.3 and 0.4 eV off on average, and up to 0.9 and 1.2; the surface energy is untested."}, "notes": ["The band edges are the crystal's own, and leave out the face's states in the gap, which either side may hold.", "The cut breaks 20.6 Ba–O (2.62 to 2.86 Å), 4.1 Mg–O (2.18 Å) and 2.1 Pt–O (2.05 Å) bonds per nm², for the two new faces together.", "The slab's two sides differ, so its energy and stress are their means, and any pair of numbers is in the order of the terminations.", "The slab is bare and stoichiometric. A learned potential (PET-OMat) chose its cut and starting positions, from which r²SCAN relaxed it, with its middle held. A reconstruction may have been missed.", "The remaining notes are on the crystal's structure and ground state.", "In our tests on compounds of Rh, Ir, Pd, Pt or Au with oxygen or a halogen, the gap in r²SCAN was typically 30 to 50% narrower than HSE06's, which may itself be too wide.", "With spin–orbit coupling a gap in r²SCAN is usually too narrow, so it needn't be nearer the real one than the gap without."], "values": {"mean_surface_energy_J_per_m2": 1.13, "ionisation_energy_eV": [3.72, 3.76], "electron_affinity_eV": [0.63, 0.66], "ionisation_energy_hse06_eV": [4.49, 4.54], "electron_affinity_hse06_eV": [0.1, 0.15], "filled_surface_states_above_valence_top_eV": 0.45, "empty_surface_states_below_conduction_bottom_eV": 1.6, "mean_tensile_surface_stress_averaged_over_directions_N_per_m": 0.5, "outer_atoms_move_out_from_slab_middle_A": [{"O": -0.07}, {"Ba": -0.17}]}, "structure": {"cell": {"a": 10.156, "c": 11.356}, "sites": [["Ba", "18e", 0.3633, 0, 0.25], ["Mg", "6a", 0, 0, 0.25], ["Pt", "6b", 0, 0, 0], ["O", "36f", 0.0172, 0.1619, 0.3836]], "relaxed_in": "r²SCAN", "starting_structure": "a guess, made by putting other elements into another crystal's structure, and relaxing or resizing it with learned potentials", "slab": {"atoms": 66, "thickness_A": 20.9, "surface_cell": {"a": 6.98, "b": 6.98, "gamma": 93.4}}}, "ground_state": {"method": "r²SCAN", "program": "dft", "energy_above_hull_meV_per_atom": 0, "magnetic_order": "none"}, "notes_on_the_results": {"notes": ["The values leave out spin–orbit coupling, which takes the crystal's gap from 3.09 to 2.98 eV, and can move both band edges."]}, "run_times": {"this_property": ["The learned potential PET-OMat, first guess at the structure, which DFT may not use (22 atoms): 16 s on 4 vCPUs (AMD EPYC).", "The learned potential PET-OMat, screening and relaxations of candidate slabs, 4 runs: from 94 s (at most 128 atoms, 1 face) to 6.8 min (at most 128 atoms, 12 faces) on 16 vCPUs, summing to 14 min.", "r²SCAN relaxation in a fixed cell, 6 runs (cell with vacuum): from 27 s (66 atoms, 6 k-points, 5 steps) to 3.5 min (110 atoms, 12 k-points, 7 steps) on 16 vCPUs (Intel Xeon), summing to 7.8 min.", "r²SCAN single point, 10 runs (cell with vacuum): from 16 s (66 atoms, 4 k-points) to 2.3 min (110 atoms, 15 k-points) on 16 vCPUs (Intel Xeon), summing to 8.9 min.", "r²SCAN single point, 5 runs: from 21 s (22 atoms, 36 k-points) to 87 s (22 atoms, 120 k-points) on 4 vCPUs (Intel Xeon), summing to 3.5 min.", "r²SCAN single point with band energies, 3 runs (cell with vacuum): from 1.8 min (88 atoms, 9 k-points, bands at 17 k-points) to 5.4 min (110 atoms, 15 k-points, bands at 14 k-points) on 16 vCPUs (Intel Xeon), summing to 9.6 min.", "r²SCAN single point with band energies (22 atoms, 3×3×3 k-mesh, bands at 1 k-point): 12 s on 4 vCPUs (Intel Xeon).", "HSE06 single point with band energies (22 atoms, 3×3×3 k-mesh, bands at 2 k-points): 36 s on 16 vCPUs (AMD EPYC).", "HSE06 single point, 3 runs (cell with vacuum): from 83 s (44 atoms, 4 k-points) to 3.1 min (66 atoms, 6 k-points) on 16 vCPUs (Intel Xeon), summing to 7.0 min.", "Together these used 13 vCPU-hours.", "These runs were for 3 cuts of its faces together."]}}